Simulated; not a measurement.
{"formula": "Cs2ThCl8", "space_group": "C2/m", "property": "orbital make-up of the electronic states", "method": {"name": "r²SCAN+rVV10, with Löwdin's projections of the states", "program": "our DFT code", "known_error": "In our tests on 61 crystals, our DFT code and VASP agreed within 0.05 eV on a centre and 1 point on a share nine times in ten, but another choice of orbitals often changes a share by 10 to 60% of itself, and typically moves a centre by 0.1 eV, or by 0.3 for an early metal's d and 0.7 for a metal's p."}, "notes": ["Our DFT code projects the states on free atoms' orbitals, made orthogonal by Löwdin's method, and our own script averages over energy, so counts and shares are approximate.", "A shell's centre is the mean energy of the middle 80% of its filled states, over all its element's atoms, and its marks are the means around their 10% and 90% points. Its count includes its share of the bonds, so a formally empty shell has one too.", "Energies are from the valence-band top, and states are counted down to −12 eV, or −17 for Cs 5p, Th 6d and Cl 3p. A shell may have gaps between its marks, so its centre is a mean and needn't be a level. Weight in a distant band can pull a mark far out, and the centre too.", "The shares of the highest filled and the lowest empty state are means over any states that are degenerate with them. Those within 0.3 eV can differ, since a flatter band nearby can outweigh that state.", "In reality the 5f states of Th are much changed by spin–orbit coupling and by correlation, which are left out, so their figures are only a rough guide.", "The rest of the states lies in shells that aren't named, such as most elements' outer s, or in no orbital, as between the atoms. Most metals' empty p shells aren't projected on, so their neighbours' counts and shares take in part of that weight.", "The empty d shell of Cs isn't projected on, so the other atoms' shares take in part of that weight.", "The d shell of Th is wide enough to take in part of the neighbours' states, so its weight in the filled states can be too high.", "The f shell of Th is empty in the free atom, so its count is mixed in from other states, and its weight in the filled states depends much on the projection.", "These states are calculated without spin–orbit coupling, which would split Cs 5p, Th 5f and Th 6d.", "The remaining notes are on the crystal's structure and ground state.", "The gap of a halide in r²SCAN+rVV10 is typically 25 to 35% too narrow, by our tests."], "caution": "The crystal's structure or ground state is in some doubt; see the notes after the results.", "structure": {"cell": {"a": 10.291, "b": 9.297, "c": 8.716, "beta": 112.5}, "sites": [["Cs", "4i", 0.2285, 0, 0.6305], ["Th", "2a", 0, 0, 0], ["Cl", "4i", 0.2701, 0, 0.0322], ["Cl", "4i", 0.4298, 0, 0.3782], ["Cl", "8j", 0.0561, 0.1916, 0.2499]], "relaxed_in": "r²SCAN+rVV10", "starting_structure": "a calculated one from the Alexandria database"}, "values": {"filled_shells": {"Cs 5p": {"electrons_per_atom": 6.0, "centre_eV": -6.19, "lower_mark_eV": -6.4, "upper_mark_eV": -5.9}, "Th 6d": {"electrons_per_atom": 2.0, "centre_eV": null, "lower_mark_eV": null, "upper_mark_eV": -1.5}, "Th 5f": {"electrons_per_atom": 0.6, "centre_eV": -0.98, "lower_mark_eV": -1.3, "upper_mark_eV": -0.6}, "Cl 3p": {"electrons_per_atom": 5.4, "centre_eV": -1.36, "lower_mark_eV": -3.5, "upper_mark_eV": -0.4}}, "shares_within_0.3_eV_of_the_valence_band_top_percent": {"Cl 3p": 98, "Th 5f": 1, "the rest": 1}, "shares_within_0.3_eV_of_the_conduction_band_bottom_percent": {"Cl 3p": 89, "Th 5f": 1, "Th 6d": 1, "the rest": 8}, "shares_of_the_highest_filled_state_percent": {"Cl 3p": 98, "Th 5f": 2, "the rest": 1}, "shares_of_the_lowest_empty_state_percent": {"Cl 3p": 89, "Th 6d": 2, "the rest": 9}}, "ground_state": {"method": "r²SCAN+rVV10", "program": "our DFT code", "energy_above_hull_meV_per_atom": 67, "magnetic_order": "none"}, "notes_on_the_results": {"notes": ["Part of Th 6d lies far down, among the s bands, which pull its lower mark down to −13.5 eV, and can pull its centre too, which comes out at −3.78 eV, so neither is given as a value.", "The highest energy at which Cs 5p holds most of the states is −6.05 eV, and the next band begins 0.95 eV above that.", "The remaining notes are on the crystal's structure and ground state.", "The crystal's relaxation moved far from the starting structure."]}, "run_times": {"this_property": ["Our DFT code, r²SCAN+rVV10 single point with density of states (11 atoms, 48 k-points, 567-point k-mesh for the density of states): 84 s on 16 vCPUs (Intel Xeon)."]}}